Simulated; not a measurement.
{"formula": "Cs2AgInCl6", "space_group": "Fm-3m", "property": "each d shell's own U and V, and the gap and moments with them", "method": {"name": "linear response for U and V, starting from the crystal as relaxed in r²SCAN+rVV10", "program": "dft", "settings": {"element": "Ag"}, "run_in": "PBEsol+U+V", "as_run": ["Linear response in the DFT code, in PBEsol, gives this crystal no U. Ag has a full d shell, with every orbital at least 98% filled, and a full shell barely responds to a shift of its levels, so that a U from it would mean nothing."], "in_general": "U, the repulsion within a d shell, and V, that with the ligands' p shells, come from their occupations' response to shifted levels, self-consistently in PBEsol, on the ground state's structure and magnetic order. A U belongs to its functional and orbitals, here the 2+ ions'. Gaps missed measured ones by 0.7 eV on average. A 3d oxide's valence top can be falsely O p, as in LiCoO₂. The DFT code calculates the states, their responses and each U and V. Our own scripts take means, gaps and orbitals' shares from its outputs, and the middle of any V that it gives only as a range."}, "structure": {"cell": {"a": 10.423}, "sites": [["Cs", "8c", 0.25, 0.25, 0.25], ["Ag", "4a", 0, 0, 0], ["In", "4b", 0.5, 0.5, 0.5], ["Cl", "24e", 0.2576, 0, 0]], "relaxed_in": "r²SCAN+rVV10", "starting_structure": "a measured one from the Crystallography Open Database"}, "values": {"mean_U_by_linear_response_in_eV": null, "mean_V_to_the_ligands_by_linear_response_in_eV": null, "band_gap_by_PBEsol+U+V_in_eV": null, "largest_moment_of_an_atom_by_PBEsol+U+V_in_μB": null, "d_share_of_the_valence-band_top_by_PBEsol+U+V_in_%": null}, "notes_on_the_results": {"notes": ["Linear response in the DFT code, in PBEsol, gives this crystal no U. Ag has a full d shell, with every orbital at least 98% filled, and a full shell barely responds to a shift of its levels, so that a U from it would mean nothing."]}, "run_times": {"this_calculation": ["PBEsol+U+V ground state (10 atoms, 2×2×2 k-mesh): 4 s on 4 vCPUs (Intel Xeon)."]}}